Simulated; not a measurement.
{"material": "amorphous Si₃N₄", "defect": "Nb in place of Si", "method": "These results are calculated by density functional theory, in the hybrid HSE06 unless a key names another functional. The film is modelled by 6 periodic cells, with no surface, which were chosen from 32 for a low energy, a wide gap and few dangling bonds. First learned NEP potentials quenched them from the melt at about 20 K/ps and a chosen density, with springs against gas molecules, and the learned PET-MAD-S 1.6 annealed those. r²SCAN then aged each by keeping whichever of over 100 local disturbances lowered it, and r²SCAN+rVV10 relaxed it to zero stress. Plain r²SCAN then relaxed its atoms once more. Each site is a random Si atom of a cell. The film only relaxes about the defect, and isn't melted or annealed with it, so an impurity that was there during growth may be bonded otherwise. Our plane-wave PAW DFT code relaxed each charge at fixed volume and spin, first in r²SCAN (500 eV) from distorted starts and from the neighbouring charges' structures, and then in HSE06 (450 eV) from the best of those, at Γ. Spin–orbit coupling and zero-point motion are left out. Charged cells have Kumagai and Oba's correction, and vertical levels that of Gake et al., both in our own code, with the film's dielectric constants from perturbation theory in r²SCAN, at Γ in one to three of its cells.", "known_error": "In our tests, mostly on vacancies, H and main-group guests in oxides and nitrides, a site's thermodynamic level in HSE06 moved by 0.05 eV in VASP at the same structures (root mean square), by 0.2 in a cell four times as large, and by 0.2 with 60% more starts, which moved a mean of six sites by 0.1. Most hardly moved, and a few by 1 eV or more. Those starts moved HSE06's vertical levels by 0.4 eV, and formation energies in both HSE06 and r²SCAN by 0.2, apart from two sites in Si₃N₄. Where we compared them, HSE06's gaps of such cells lay from about 1.5 eV under measured ones (SiO₂ and AlN) to about 1 over (Nb₂O₅), so whether a level near an edge is in a real film's gap isn't settled.", "check_against_measurements": "We found no measured level of an identified defect in an amorphous nitride. In HSE06, eleven vertical levels in amorphous oxides were 0.9 eV from measured absorption, photoemission and detrapping energies (root mean square), which misses our bar of 0.6, though an absorption also has the attraction that these leave out. The error in a change was 1.2 eV, against 2.1 for predicting none. HSE06's thermodynamic levels in two silicate glasses failed against redox potentials in melts: under 80% of pairs were in order, and changes were worse than predicting none. A melt compensates each charge and these cells don't, and the errors follow the defect's charge, by about 1 eV for each unit.", "definitions": "A level is the Fermi level at which two relaxed charges are equal in energy, whatever barrier lies between them. A vertical level keeps the atoms of its first charge, and has no attraction between electron and hole. Each method's edges are its own highest filled and lowest empty levels of the same cell with nothing added. They can be tail states, and they and the film's own traps can lie on the miscoordinated atoms that a fast quench leaves. U is the level at which a charge gains an electron less that at which it loses one. It is given only at sites where every carrier is on or beside the defect, and the spin on the Nb changes in both steps with no bond between anions made or broken, so its mean needn't be the difference of the mean levels. A carrier counts as spread if under about half of it lies in a sphere of 15 atoms' volume. So small a cell can't hold a shallow, hydrogen-like state. A state with no unpaired electron is spin-restricted. Each method has its own state of each charge, which is the lowest that it found, except that one with a spread carrier has to be 0.7 eV lower to count, and one with a carrier trapped elsewhere 0.5 eV. Charges that weren't tried can be lower, as the film itself can trap further carriers. A bond is any contact within 0.45 Å of the covalent radii's sum that no third atom bridges at over 80°. Formation energies have the Fermi level at the method's own valence edge, and exchange atoms with bcc Nb and Si. They leave out what the glass itself gained, where undoing the defect shows a gain. If the Nb held all the change, its formal valence would be the charge plus 4. An atom's spin or share is that in its Voronoi cell.", "charges_tried": ["+1", "0", "−1"], "site": "5 of 6", "place_angstrom": [2.08, 7.7, 7.17], "bonds_of_the_Si_that_was_there_in_r2scan": "N at 1.73, N at 1.74, N at 1.76, N at 1.78 Å", "the_host_cells_atoms_by_number_of_bonds_in_r2scan": {"N": {"3": 62, "4": 2}, "Si": {"4": 46, "5": 2}}, "structure_before_relaxing_made_from_the_r2scan_host": {"lattice_angstrom": [[10.525, -0.231, 0.111], [-0.231, 10.888, -0.115], [0.111, -0.115, 10.634]], "positions_angstrom": {"N1": [6.14, 2.13, 5.63], "N2": [4.15, 8.65, 9.41], "N3": [0.0, 9.87, 6.11], "N4": [9.1, 1.1, 1.69], "N5": [2.66, 4.14, 2.03], "N6": [0.7, 3.73, 5.88], "N7": [0.6, 5.98, 2.21], "N8": [2.1, 9.37, 7.78], "N9": [10.3, 8.04, 4.06], "N10": [5.44, 8.87, 4.57], "N11": [0.12, 5.37, 7.87], "N12": [2.52, 6.54, 8.42], "N13": [10.25, 6.74, 10.46], "N14": [2.95, 8.1, 3.12], "N15": [2.86, 10.4, 5.28], "N16": [4.92, 2.4, 8.09], "N17": [0.61, 7.28, 6.35], "N18": [9.26, -0.08, 9.71], "N19": [9.66, 2.34, 9.97], "N20": [4.09, 3.38, 10.2], "N21": [3.01, 10.22, 1.38], "N22": [3.93, 6.18, 0.25], "N23": [1.98, 7.76, 0.43], "N24": [7.97, 9.68, 3.12], "N25": [8.22, 8.2, 5.68], "N26": [0.35, 0.19, 3.72], "N27": [6.12, 10.61, 1.55], "N28": [1.26, 1.12, 6.49], "N29": [5.15, 4.62, 6.05], "N30": [10.47, 2.83, 3.38], "N31": [7.03, 5.16, 3.85], "N32": [1.1, 1.26, 0.99], "N33": [8.49, 5.02, 9.68], "N34": [3.44, 2.35, 5.84], "N35": [2.41, 1.85, 3.49], "N36": [1.78, 5.57, 4.56], "N37": [8.13, 8.81, 0.47], "N38": [6.83, 9.54, 8.66], "N39": [6.42, 5.4, 0.99], "N40": [5.69, 7.95, 1.97], "N41": [5.95, 7.3, 7.39], "N42": [8.55, 3.98, 1.61], "N43": [3.24, 7.78, 5.89], "N44": [8.38, 3.35, 5.62], "N45": [6.32, 7.19, 10.03], "N46": [8.67, 6.76, 2.26], "N47": [4.72, 10.14, 7.23], "N48": [7.15, 2.58, 10.06], "N49": [4.84, 0.74, 3.73], "N50": [4.03, 1.66, 1.36], "N51": [7.44, 1.88, 3.26], "N52": [3.21, 0.65, 9.47], "N53": [7.64, 5.71, 6.67], "N54": [7.04, 10.66, 5.75], "N55": [5.97, 4.81, 8.76], "N56": [2.23, 3.36, 8.13], "N57": [9.67, 5.49, 4.77], "N58": [7.55, 1.21, 7.78], "N59": [4.93, 3.42, 3.47], "N60": [4.44, 6.27, 3.86], "N61": [1.66, 4.91, 10.36], "N62": [8.75, 7.65, 8.43], "N63": [0.15, 9.09, 1.59], "N64": [9.34, 1.27, 5.51], "Si65": [6.0, 5.54, 7.22], "Si66": [1.6, 10.38, 6.49], "Si67": [8.34, 9.19, 9.41], "Si68": [9.95, 9.41, 3.14], "Si69": [3.11, 4.68, 0.42], "Si70": [2.07, 8.8, 1.75], "Si71": [3.39, 1.04, 4.69], "Si72": [2.76, 0.76, 0.57], "Si73": [5.68, 3.25, 9.38], "Si74": [6.94, 5.61, 9.91], "Si75": [6.44, 10.62, 7.35], "Si76": [1.4, 4.75, 3.05], "Si77": [4.68, 0.23, 2.08], "Si78": [8.56, 3.54, 10.53], "Si79": [7.62, 5.35, 2.2], "Si80": [7.73, 0.42, 2.46], "Si81": [8.31, 1.43, 9.26], "Si82": [0.03, 0.45, 5.46], "Si83": [3.52, 10.02, 8.53], "Si84": [10.05, 1.04, 0.24], "Si85": [0.92, 6.4, 0.55], "Si86": [4.72, 7.88, 3.34], "Si87": [3.43, 2.38, 8.95], "Si88": [5.4, 6.75, 0.8], "Si89": [5.9, 2.08, 3.99], "Si90": [7.67, 7.37, 7.05], "Si91": [4.92, 2.91, 6.47], "Si92": [7.75, 1.63, 6.09], "Si93": [7.14, 9.31, 4.81], "Si94": [3.21, 7.25, 9.87], "Si95": [9.61, 6.15, 8.97], "Si96": [9.91, 2.84, 5.18], "Si97": [3.59, 2.8, 2.58], "Si98": [9.41, 7.81, 1.01], "Si99": [4.15, 9.3, 5.74], "Si100": [8.1, 4.95, 5.23], "Si101": [0.47, 5.53, 5.91], "Si102": [5.34, 4.91, 4.3], "Si103": [8.87, 2.61, 2.54], "Si104": [0.91, 1.52, 2.78], "Si105": [9.96, 6.51, 3.39], "Si106": [2.89, 6.87, 4.43], "Si107": [6.92, 9.07, 1.65], "Si108": [1.61, 4.97, 8.63], "Si109": [10.02, 8.13, 5.72], "Si110": [5.72, 8.21, 8.82], "Si111": [1.89, 2.71, 6.55], "Nb112": [2.08, 7.7, 7.17]}}, "gap_in_hse06_ev": 4.1, "gap_in_r2scan_ev": 3.12, "levels": [{"charges": "+1/0", "above_valence_edge_in_hse06_ev": 2.01, "below_conduction_edge_in_hse06_ev": 2.09, "above_valence_edge_in_r2scan_ev": 1.46}, {"charges": "0/−1", "above_valence_edge_in_hse06_ev": 3.07, "below_conduction_edge_in_hse06_ev": 1.04, "above_valence_edge_in_r2scan_ev": 2.43}], "vertical_levels": [{"from_charge": "+1", "to_charge": "0", "above_valence_edge_in_hse06_ev": 2.74, "below_conduction_edge_in_hse06_ev": 1.36}, {"from_charge": "0", "to_charge": "+1", "above_valence_edge_in_hse06_ev": 1.26, "below_conduction_edge_in_hse06_ev": 2.85}, {"from_charge": "0", "to_charge": "−1", "above_valence_edge_in_hse06_ev": 3.95, "below_conduction_edge_in_hse06_ev": 0.16}, {"from_charge": "−1", "to_charge": "0", "above_valence_edge_in_hse06_ev": 1.97, "below_conduction_edge_in_hse06_ev": 2.14}], "u_by_charge_in_hse06_ev": {"0": 1.06}, "states_in_hse06": [{"charge": "+1", "unpaired_electrons": 0, "lowest_of_the_charges_tried_at_fermi_levels": "below 2.01 eV", "formation_energy_in_r2scan_ev": 0.13, "correction_included_in_hse06_ev": 0.38, "bonds_of_the_added_Nb": "N at 1.94, N at 1.96, N at 1.98, N at 1.98, N at 2.43 Å", "unpaired_electrons_tried_in_either_method": [0], "starts": {"HSE06": 1, "r²SCAN": 6}, "largest_force_ev_per_angstrom": 0.009, "relaxed_positions_of_atoms_that_moved_over_0.15_angstrom": {"N11": [0.45, 5.68, 7.96], "N12": [2.85, 6.33, 8.55], "N17": [0.38, 7.2, 6.18], "N22": [3.98, 6.17, 0.43], "N57": [9.64, 5.39, 4.63], "Si94": [3.35, 7.2, 9.98], "Si101": [0.44, 5.5, 5.72], "Si108": [1.78, 4.91, 8.74], "Si109": [9.91, 8.18, 5.62], "Nb112": [1.86, 7.57, 7.37]}}, {"charge": "0", "unpaired_electrons": 1, "carriers": "on or beside the defect", "lowest_of_the_charges_tried_at_fermi_levels": "above 2.01 eV and below 3.07 eV", "formation_energy_in_r2scan_ev": 1.59, "bonds_of_the_added_Nb": "N at 1.98, N at 2.01, N at 2.03, N at 2.10, N at 2.36 Å", "atoms_with_most_spin": [{"atom": "Nb112", "spin": 0.68}], "unpaired_electrons_tried_in_either_method": [1], "starts": {"HSE06": 1, "r²SCAN": 8}, "largest_force_ev_per_angstrom": 0.024, "relaxed_positions_of_atoms_that_moved_over_0.15_angstrom": {"N11": [0.46, 5.66, 8.04], "N12": [2.92, 6.22, 8.57], "N17": [0.27, 7.17, 6.22], "N22": [3.97, 6.17, 0.45], "N57": [9.65, 5.36, 4.6], "Si94": [3.34, 7.17, 9.96], "Si101": [0.47, 5.53, 5.69], "Si108": [1.79, 4.88, 8.77], "Nb112": [1.86, 7.44, 7.41]}}, {"charge": "−1", "unpaired_electrons": 0, "carriers": "on or beside the defect", "lowest_of_the_charges_tried_at_fermi_levels": "above 3.07 eV", "formation_energy_in_r2scan_ev": 4.02, "correction_included_in_hse06_ev": 0.05, "bonds_of_the_added_Nb": "N at 1.99, N at 2.02, N at 2.08, N at 2.21, N at 2.25 Å", "other_minima": [{"uncorrected_energy_over_this_in_hse06_ev": -0.12, "unpaired_electrons": 2, "carriers": "some trapped elsewhere in the film"}, {"uncorrected_energy_over_this_in_hse06_ev": 0.24, "unpaired_electrons": 2}], "unpaired_electrons_tried_in_either_method": [0, 2], "starts": {"HSE06": 3, "r²SCAN": 15}, "largest_force_ev_per_angstrom": 0.021, "relaxed_positions_of_atoms_that_moved_over_0.15_angstrom": {"N11": [0.44, 5.66, 8.12], "N12": [2.93, 6.18, 8.57], "N17": [0.08, 7.16, 6.31], "N22": [3.96, 6.17, 0.44], "N36": [1.8, 5.53, 4.39], "N57": [9.7, 5.33, 4.6], "Si94": [3.32, 7.16, 9.93], "Si101": [0.66, 5.58, 5.76], "Si108": [1.78, 4.85, 8.77], "Si109": [9.86, 8.18, 5.65], "Nb112": [1.8, 7.29, 7.36]}}]}